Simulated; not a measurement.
{"formula": "KPuH2Br8", "space_group": "P-1", "property": "refractive index and optical absorption", "method": {"name": "r²SCAN+rVV10 by independent particles, moved to HSE06's gap, without excitons, local fields, phonons or spin–orbit coupling", "program": "dft", "known_error": "We have no test on magnets, and in our tests on 54 other crystals with direct gaps over 1.2 eV, it missed the refractive index measured below the gap by 3% on average."}, "notes": ["Spin–orbit coupling, which is left out, splits a partly filled f shell, and may change the gap and this spectrum markedly.", "The onsets share the error of HSE06's gap. We have no test on such magnets, and in our tests on four magnetic dioxides of actinides HSE06 missed the measured gap by 0.3 eV on average.", "The remaining notes are on the crystal's structure and ground state.", "A partly filled 5f shell has several states in r²SCAN, and a calculation can end in one that is up to 0.1 eV per atom above the lowest, with another gap and another ranking of the magnetic orders.", "r²SCAN puts the filled 5f levels of plutonium too high and the empty ones too low, so the real gap may be much wider than r²SCAN's, as it was by 1.5 to 2 eV in our tests of three dioxides.", "r²SCAN+rVV10 can choose the wrong magnetic order, or give one to a crystal that really has none."], "caution": "The crystal's structure or ground state is in some doubt; see the notes after the results.", "structure": {"cell": {"a": 6.686, "b": 6.967, "c": 9.131, "alpha": 114.07, "beta": 94.02, "gamma": 101.88}, "sites": [["K", "1a", 0, 0, 0], ["Pu", "1b", 0, 0, 0.5], ["H", "2i", 0.4614, 0.5324, 0.7982], ["Br", "2i", 0.0592, 0.7086, 0.2143], ["Br", "2i", 0.1525, 0.79, 0.6513], ["Br", "2i", 0.3807, 0.2506, 0.5405], ["Br", "2i", 0.5107, 0.7311, 0.9485]], "relaxed_in": "r²SCAN+rVV10", "starting_structure": "a calculated one from the Alexandria database"}, "values": {"refractive_index_at_long_wavelengths": 2.03, "electronic_permittivity": 4.11, "refractive_index_at_589_nm": 2.07, "refractive_index_at_589_nm_by_polarisation": {"at 33° from a": 1.75, "at 33° from b": 2.19, "at 50° from c": 2.28}, "birefringence_at_long_wavelengths": 0.068, "birefringence_at_589_nm": 0.532, "abbe_number": null, "onset_of_direct_absorption_at_1_per_μm_eV": 1.74, "onset_above_band_gap_eV": 0.19, "onset_of_direct_absorption_at_10_per_μm_eV": 1.93, "direct_absorption_at_589_nm_per_μm": 13, "efficiency_of_an_ideal_solar_cell_0.5_μm_thick_by_direct_absorption_percent": 25.0}, "ground_state": {"method": "r²SCAN+rVV10", "program": "dft", "energy_above_hull_meV_per_atom": 62, "magnetic_order": "antiferromagnetic"}, "notes_on_the_results": {"notes": ["Every transition is moved up by 0.71 eV, which makes the least direct gap 1.57 eV, as in HSE06. That is also its band gap, to within 0.02 eV.", "The transition across r²SCAN+rVV10's least direct gap is forbidden or nearly so: its Kane energy 2|p|²/m is under 0.01 eV. No transition at that point up to 3.0 eV higher has a mean Kane energy of 1 eV.", "Some polarisation reaches 1 per μm at 1.71 eV, and at 1.83 eV all of them do, a spread of 0.12 eV. The first polarisation lies at 39° from a and the last at 51° from c, 84° apart.", "Up to 9 eV, the mean ε₂, smoothed by 0.1 eV, has 5 peaks, of which the lowest in energy and the most prominent are 2.3 at 2.0 eV, 2.4 at 4.5 eV, 3.4 at 6.0 eV and 3.5 at 7.3 eV.", "Light of 589 nm lies above the direct gap, so the index there is the real part of a complex one, which we haven't tested and which can change fast with the wavelength. The mean index doesn't rise from 656 nm to 486, where it is 2.43 and 2.12, so it has no Abbe number.", "Sunlight (AM1.5G) offers 27.2 mA/cm² above the band gap of 1.55 eV, of which a film 500 nm thick on a mirror, with no reflection at its front, absorbs 21.8. With only the radiative loss of a perfect absorber with that gap, a film's efficiency would be 25.0%.", "In a magnet one shift for all transitions is crude, and those within an ion's own shell, which colour many such crystals, are missing. Local fields would lower the index and the absorption most for light polarised perpendicular to its chains. With Pu, spin–orbit coupling could lower the edge by anything from almost nothing to about 1.2 eV, and no value from this spectrum is corrected for that. If p, d or f levels of Pu form a band edge, spin–orbit coupling mixes them, which can brighten a weak or forbidden transition, though not one that parity forbids, and can shrink the spread between polarisations. r²SCAN+rVV10 misplaces the f levels of Pu, so the transitions from or to them are unreliable.", "The remaining notes are on the crystal's structure and ground state.", "The crystal's relaxation moved far from the starting structure.", "The ground state's moments on plutonium are the spins alone, without the orbital moments that spin–orbit coupling brings. The real moments on plutonium, and their order, may be quite different, or they may vanish."]}, "run_times": {"this_property": ["HSE06 single point with band energies, 2 runs (24 atoms, 12 k-points, bands at 8 k-points, spin-polarised): 26 to 35 min each on 32 vCPUs (Intel Xeon).", "PBEsol+U single point, 2 runs (24 atoms, 6 k-points, spin-polarised): 14 s to 1.7 min each on 4 vCPUs.", "PBEsol+U search for the lowest filling of the orbitals (24 atoms, 6 k-points, spin-polarised, light settings): 2.9 min on 4 vCPUs (Intel Xeon).", "r²SCAN+rVV10 single point with independent-particle optics, 2 runs (24 atoms, 60 k-points, spin-polarised): 5.0 min (1 k-point for the optics, 63 empty bands) and 32 min (154 empty bands, k·p interpolation between the k-points) on 16 vCPUs (AMD EPYC).", "Together these used 43 vCPU-hours."]}}